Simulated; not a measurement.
{"property": "capture of carriers at a defect's level", "host": "α-quartz SiO₂", "formula": "SiO2", "space_group": "P3_221", "defect": "As on a site of Si next to a vacancy of O", "symbol": "As_Si–v_O", "level": "(+1/0)", "method": "Every value is calculated by DFT, and not measured, in our plane-wave PAW DFT code. Each is under its method's name: the screened hybrid HSE06; DD-r²SCAN, which is r²SCAN with a share of 1/ε∞ = 0.417 of unscreened exact exchange; the middle-range hybrid HISS; or plain r²SCAN, whose gap is too narrow. The cell has 144 sites, on r²SCAN's lattice, with one mean-value k-point and smooth cutoffs centred on 510 eV (HSE06 and HISS) and 540 eV (DD-r²SCAN and r²SCAN). Each charge's start came from a search of many sites, shapes and spins in r²SCAN and HSE06, on an earlier build. HSE06 relaxed those starts. To find two states that a downhill path joins, one charge's structure is then given the other charge and relaxed. Each method relaxed both states at those spins, and followed each along the line through the minima, with closed shells kept unpolarised. Lower electronic states were searched for at both minima's structures, and not at the other points. The points take a looser SCF tolerance than the default, which moved a test's energy by under 0.2 meV. Where the carrier leaves its orbital on the defect, the difference of the two curves is extended as a straight line. Levels have Kumagai and Oba's correction (Phys. Rev. B 89, 195205), and count from that method's own band edges. The ions beyond the cell are added, as a second vibration that a point charge displaces, to the relaxation energies, Huang–Rhys factors, light, barriers and cross-sections. Cross-sections follow Alkauskas, Yan and Van de Walle (Phys. Rev. B 90, 075202), on each method's anharmonic curves. All take HSE06's electron–phonon coupling with the bands within 26 meV of the edge, uncorrected for the cell's charge, and a point charge's Sommerfeld factor at HSE06's harmonic mean mass. That analysis is by our own code. There is no spin–orbit coupling, dispersion term, vibrational entropy or narrowing of the gap by vibrations.", "lab_check": {"result": "This kind missed most of the marks that were set before it was compared with measurements. Only its levels passed. The figures are HSE06's, mostly for Si, Ge and GaN, and no gate oxide or silicon nitride was checked.", "levels": "Passed in HSE06 and DD-r²SCAN, and missed in the other two. 55 of 57 were found, and missed by 0.13 eV on average (10% of the gap), and by up to 0.67. DD-r²SCAN's missed by 0.13, HISS's by 0.18 and r²SCAN's by 0.28. Differences within a host missed by 0.14 eV, which is 90% of their mean size, though those over 0.2 eV had the right sign in 93% of pairs. The only three in oxides (Ga₂O₃ and ZnO) were all about 0.4 eV too shallow (34 to 71% of their depth). HSE06's gaps of GaN and AlN are 8% too narrow, and the other hybrids' 5 to 16% too wide. Oxides' gaps may be further off.", "relaxation_energies": "Missed. 20 were too large by 0.17 eV on average (53% of the measured mean), as an offset and not a factor, and the other hybrids' were larger still. In GaN about 0.07 eV of that comes from how the measured ones are defined. Changes within a host were good to 28%, and those over 0.1 eV had the right sign in 96% of pairs. Ten phonon energies were 37% too low, largely as they leave out the ions beyond the cell.", "light": "Missed. All 16 energies were too low, by 0.45 eV on average (17%; DD-r²SCAN's missed by 12% and HISS's by 11%) and by up to 1.3 in ZnO, though changes over 0.2 eV within a host all had the right sign. Ten widths in GaN were within 11% on average, but their order was unreliable.", "cross_sections": "Missed badly. 30 of 44 got a value. The 16 that release under three times their relaxation energy were off by a median factor of 10, and by up to 10⁵. The other 14 were off by a median factor of about 6,000, and by up to 10¹⁰ or more, nearly all too low, as were all 7 at attractive centres.", "barriers": "Missed. The cross-sections' own had a value for only 11, which missed by 0.02 eV on average, or as much as their size. Of the 16 classical barriers on the curves, 8 were under 0.1 eV, and the rest were 0.12 to 2.3 eV. So a high barrier or a small cross-section here doesn't show that the real capture is slow."}, "known_error": "A random sample, of 69 levels of 25 defects, was repeated in HSE06 in a cell about twice as large, at one k-point. In gaps over 2 eV the levels moved by 0.3% of the gap on average, the relaxation energies by 1.5% of their mean and the barriers by 5% of theirs. In narrower gaps those were 1.3%, 7% and 27%, the last mostly in a few cases. Cross-sections typically moved under twofold, but at worst by over 10⁵ (in Ge). By the later, fuller set of those repeats, about one in nine distances between the minima, and one in seven Huang–Rhys factors, moved by 10% or more. Searching 26 crossings in all coordinates changed their barriers by about 20% of their mean, and lowered 5 by over 0.1 eV. In a small cell, VASP's HSE06 repeated 172 sums of the two relaxation energies to 0.3% of their mean in the wider gaps, and to 0.5% in the narrower. In one more it ended in another electronic state, and was 55% higher. A barrier that rests on an extended curve is rough. Searching 61 defects again, with three times the random moves, found a lower state at 7 of their 183 stable charges (4%).", "definitions": "Q is the mass-weighted distance along the straight line from the higher charge's minimum (x = 0) to the lower's (x = 1). A charge's relaxation energy is its energy at the other's structure above its own minimum. Its phonon energy is from the cell's curvature along Q about that minimum, and its Huang–Rhys factor counts the phonons in its relaxation. A barrier on the curves is the least classical energy at which the two states meet, with the carrier at its band's edge. Tunnelling or a crossing off the line can make a real activation energy far lower, and a repulsive centre's field adds to it. Marcus's is (released − λ)²/4λ, for the mean relaxation energy λ, where the two are within twofold. A capture is inverted if it releases more than the final charge's relaxation energy. Light's energies are vertical ones, between the level and that band's edge. They're given where they lie in the gap and both charges keep the carrier on the defect, and don't show that it glows. A width is at half height, for a Gaussian. It takes one vibration along the line for all those in the cell, and so is narrower than they would give wherever soft and stiff ones both take part. A cross-section is for direct capture by many phonons alone, into one final structure, and is the coefficient over √(3kT/m), with the density-of-states mass. It leaves out capture through excited or hydrogen-like states, other vibrations, Auger capture and light, so a real one can be far larger. The carrier is taken to be in its band, though many oxides trap holes by themselves. A host's atom between the sites, with an empty site beside it, has sometimes just swung aside by about 1 Å, with its bonds whole. A small v is a vacancy.", "notes_with_values_in_HSE06_unless_they_name_another_method": ["Some of these results are doubtful; see the notes after them."], "band_gap_eV": {"HSE06": 7.82, "DD-r²SCAN": 10.58, "HISS": 8.97, "r²SCAN": 6.61}, "level_above_valence_band_eV": {"HSE06": 5.13, "DD-r²SCAN": 6.79, "HISS": 5.89, "r²SCAN": 4.18}, "distance_between_the_minima_u½Å": {"HSE06": 9.48, "DD-r²SCAN": 10.16, "HISS": 9.98, "r²SCAN": 9.37}, "longest_move_of_an_atom_Å": {"HSE06": 0.88, "DD-r²SCAN": 0.88, "HISS": 0.89, "r²SCAN": 0.87}, "part_of_each_relaxation_energy_from_ions_beyond_the_cell_eV": 0.33, "states": [{"charge": 1, "net_spin_μB": 0, "structure_in_HSE06": "One Si lies between the sites, with 4 O at 1.58 to 1.81 Å. One As lies 0.30 Å from a 4-fold site of Si, with 3 O at 1.75 to 1.77 Å. A 2-fold site of O is empty, 3.04 Å from the Si and 1.31 Å from the As. A 4-fold site of Si is empty, 1.42 Å from the Si and 2.80 Å from the As. The two empty sites are 1.62 Å apart. Those two atoms are 4.20 Å apart.", "relaxation_energy_eV": {"HSE06": 2.93, "DD-r²SCAN": 3.15, "HISS": 3.12, "r²SCAN": 2.8}, "phonon_energy_meV": {"HSE06": 33, "DD-r²SCAN": 34, "HISS": 34, "r²SCAN": 32}, "Huang_Rhys_factor": {"HSE06": 81.0, "DD-r²SCAN": 85.0, "HISS": 86.0, "r²SCAN": 79.0}}, {"charge": 0, "net_spin_μB": 1, "structure_in_HSE06": "One As lies 0.33 Å from a 4-fold site of Si, with 3 O at 1.76 to 1.78 Å. A 2-fold site of O is empty, 1.28 Å from the As.", "relaxation_is_a_rough_one_from_an_extended_curve_in": "HSE06, DD-r²SCAN, HISS and r²SCAN", "relaxation_energy_eV": {"HSE06": 3.41, "DD-r²SCAN": 4.24, "HISS": 4.07, "r²SCAN": 3.2}, "phonon_energy_meV": {"HSE06": 18, "DD-r²SCAN": 18, "HISS": 18, "r²SCAN": 18}, "Huang_Rhys_factor": {"HSE06": 170.0, "DD-r²SCAN": 230.0, "HISS": 210.0, "r²SCAN": 160.0}}], "electron_capture": {"reaction": "As_Si–v_O(+1) + e⁻ → As_Si–v_O(0)", "centre": "attractive", "energy_released_eV": {"HSE06": 2.7, "DD-r²SCAN": 3.79, "HISS": 3.08, "r²SCAN": 2.42}, "barrier_rests_on_an_extended_curve_in": "HSE06, DD-r²SCAN, HISS and r²SCAN", "barrier_on_the_curves_eV": {"HSE06": 0.08, "DD-r²SCAN": 0.03}, "Marcus's_barrier_eV": {"HSE06": 0.02, "DD-r²SCAN": 0.0, "HISS": 0.02, "r²SCAN": 0.03}, "absorbed_light_that_frees_the_carrier_eV": {"HSE06": 5.63, "DD-r²SCAN": 6.93, "HISS": 6.21, "r²SCAN": 5.23}, "doubts_on_the_cross_section": "A value over 8.7e-14 cm² passes what s-wave scattering allows at 300 K, so it only shows that the capture is very fast.", "direct_multiphonon_cross_section_at_300_K_cm²": {"HSE06": 8.9e-14, "DD-r²SCAN": 5.4e-13, "HISS": 2.3e-14, "r²SCAN": 4e-14}, "its_range_among_the_hybrids_in_decades": 1.4, "in_HSE06": {"coupling_eV_per_u½Å": 0.02, "coupling_taken_at": "As_Si–v_O(0)", "Sommerfeld_factor_at_300_K": 25.0, "coefficient_at_300_K_cm³_per_s": 1.5e-06, "cross_section_cm²": {"150 K": 7e-14, "450 K": 9.7e-14}, "its_activation_energy_near_300_K_eV": 0.01}}, "hole_capture": {"reaction": "As_Si–v_O(0) + h⁺ → As_Si–v_O(+1)", "centre": "neutral", "energy_released_eV": {"HSE06": 5.13, "DD-r²SCAN": 6.79, "HISS": 5.89, "r²SCAN": 4.18}, "barrier_on_the_curves_eV": {"HSE06": "not found, as the level stops moving", "DD-r²SCAN": "not found, as the level stops moving", "HISS": "not found, as the level stops moving"}, "Marcus's_barrier_eV": {"HSE06": 0.3, "DD-r²SCAN": 0.65, "HISS": 0.37, "r²SCAN": 0.12}, "emitted_light_eV": {"HSE06": 2.19, "DD-r²SCAN": 3.65, "HISS": 2.77, "r²SCAN": 1.38}, "its_width_at_0_K_eV": {"HSE06": 0.54, "DD-r²SCAN": 0.54, "HISS": 0.54, "r²SCAN": 0.54}, "direct_multiphonon_cross_section_at_300_K_cm²": {"r²SCAN": 3.7e-20}, "in_HSE06": {"coupling_eV_per_u½Å": 0.011, "coupling_taken_at": "As_Si–v_O(0)", "Sommerfeld_factor_at_300_K": 1.0}}, "agreement_between_methods": {"the_level_lies": {"in the gap's upper half": "HSE06, DD-r²SCAN, HISS and r²SCAN"}, "the_electron's_capture_is": {"not inverted": "HSE06, DD-r²SCAN, HISS and r²SCAN"}, "the_hole's_capture_is": {"inverted": "HSE06, DD-r²SCAN, HISS and r²SCAN"}, "range_of_λ_among_the_hybrids_as_percent_of_its_mean": 15}, "atoms_in_HSE06": {"orbital_that_takes_the_carrier": "By Löwdin's projections at x = 0.5 and one k-point, which can make like atoms differ, it has 58% on Si1 (mostly s), 10% on O7 (mostly p), 7% on O1 (mostly p), 6% on O2 (mostly p) and 5% on O3 (mostly p), and 1% on the half of the atoms that is furthest from the defect.", "bonds_and_near_distances_that_change_most_Å_from_+1_to_0": ["Si1–O7 1.814 → 2.949", "Si1–As1 4.202 → 3.633", "Si3–O7 1.780 → 1.611", "Si2–O7 1.768 → 1.608", "O2–Si1 1.580 → 1.629", "Si1–O3 1.595 → 1.640", "Si4–O8 1.645 → 1.603"], "shortest_distances_between_a_vacancy's_neighbours_Å": ["Si–As 4.20 → 3.63 (3.06 in the perfect crystal)"], "columns": "atom | place at x = 0, in Å from the defect's middle | move to x = 1, in Å | moments at x = 0 and 1, in μB | Bader charges likewise", "nearest_atoms": ["Si1 | -1.23 1.07 -1.42 | 0.17 -0.27 0.43 | 0.00 0.58 | 3.33 2.55", "As1 | 1.03 -1.30 1.22 | -0.03 0.02 -0.05 | 0.00 0.00 | 1.97 1.98", "O1 | -1.58 1.70 -0.01 | 0.52 -0.41 0.57 | 0.00 0.08 | -1.68 -1.68", "O2 | -1.61 -0.46 -1.49 | 0.34 -0.35 0.44 | 0.00 0.07 | -1.67 -1.68", "O3 | 0.29 1.26 -1.87 | 0.11 -0.16 0.19 | 0.00 0.07 | -1.67 -1.68", "O4 | 2.61 -1.51 1.94 | 0.01 0.24 -0.09 | 0.00 0.00 | -1.49 -1.49", "O5 | 1.10 -2.65 0.09 | 0.00 -0.10 0.10 | 0.00 0.00 | -1.48 -1.49", "O6 | 0.11 -2.11 2.50 | 0.04 0.08 0.04 | 0.00 0.00 | -1.47 -1.47", "O7 | -2.15 2.05 -2.63 | -0.33 0.18 -0.51 | 0.00 0.06 | -1.70 -1.69", "Si2 | -3.82 2.43 -2.20 | -0.05 0.00 -0.17 | 0.00 0.03 | 3.33 3.35", "Si3 | -1.32 2.68 -4.08 | -0.07 0.07 -0.13 | 0.00 0.01 | 3.33 3.35", "O8 | -4.70 2.75 -3.49 | -0.23 0.24 0.05 | 0.00 0.00 | -1.67 -1.68", "Si4 | -6.22 2.62 -4.10 | -0.14 0.08 0.00 | 0.00 0.00 | 3.35 3.35"]}, "curves_in_HSE06": {"columns": "x | Q in u½Å | the cell's energy in eV above its own minimum, of As_Si–v_O(+1) | of As_Si–v_O(0). Brackets mark a point that the curve leaves out, as one charge's electrons are changing their state there or before it, and a dash one that wasn't obtained.", "points": ["-0.35 | -3.35 | 2.672 | (5.018)", "-0.28 | -2.68 | 1.458 | (3.821)", "-0.20 | -1.94 | 0.639 | (3.013)", "-0.14 | -1.32 | 0.261 | (2.636)", "0.00 | 0.00 | 0.000 | (2.323)", "0.12 | 1.18 | 0.126 | (2.214)", "0.25 | 2.37 | 0.408 | 1.862", "0.38 | 3.55 | 0.756 | 1.339", "0.50 | 4.74 | 1.124 | 0.856", "0.62 | 5.92 | 1.493 | 0.477", "0.75 | 7.11 | 1.857 | 0.211", "0.88 | 8.29 | 2.223 | 0.053", "1.00 | 9.48 | 2.599 | 0.000", "1.20 | 11.40 | 3.277 | 0.146", "1.41 | 13.36 | 4.114 | 0.617", "1.61 | 15.23 | 5.146 | 1.421", "1.80 | 17.10 | 6.487 | 2.622"]}, "host_crystal": {"primitive_cell_Å": ["4.9192 0.0000 0.0000", "-2.4596 4.2602 0.0000", "0.0000 0.0000 5.4160"], "supercell_matrix": [[-2, 1, 0], [-2, -3, 0], [2, 1, 2]], "nearest_image_Å": 13, "means_over_directions_in_r²SCAN": {"optical_permittivity": 2.4, "static_permittivity": 4.5, "mean_longitudinal_optical_phonon_meV": 124}, "masses_of_one_band_and_valley_in_HSE06": {"electron": {"density_of_states": 0.49, "harmonic_mean": 0.49}, "hole": {"density_of_states": 4.2, "harmonic_mean": 3.0}}}, "notes_on_the_results": {"notes_with_values_in_HSE06_unless_they_name_another_method": ["This As_Si–v_O(0) lies 0.14 eV above the lowest that was found at that charge, and so is metastable. The level between the two charges' lowest states is at 4.98 eV from the valence band's edge.", "In HSE06, DD-r²SCAN and HISS the level stops moving along the line before it reaches the valence band. An excited state, which an extended curve may follow, or other motions could still take it there, so this doesn't show that holes are captured slowly.", "In HSE06, DD-r²SCAN, HISS and r²SCAN an atom moves by over 0.6 Å, so one straight vibration describes the change only roughly.", "A level that involves a strongly relaxed state can depend on the cell. "]}, "run_times": ["HSE06 relaxation and search for lower electronic states in our DFT code, 4 runs (143 atoms): 19 to 27 s each on one H100.", "HSE06 in our DFT code: both charges' relaxations, the points of both curves, and the searches for lower electronic states (143 atoms): 180 s on one H100.", "HSE06 relaxation of the perfect supercell, and band edges in the primitive cell, in our DFT code (144 atoms): 15 s on one H200.", "HSE06 electron–phonon couplings with the band edges in our DFT code (143 atoms): 101 s on one H100.", "DD-r²SCAN in our DFT code: both charges' relaxations, the points of both curves, and the searches for lower electronic states (143 atoms): 204 s on one H100.", "DD-r²SCAN relaxation of the perfect supercell, and band edges in the primitive cell, in our DFT code (144 atoms): 14 s on one H200.", "HISS in our DFT code: both charges' relaxations, the points of both curves, and the searches for lower electronic states (143 atoms): 236 s on one H100.", "HISS relaxation of the perfect supercell, and band edges in the primitive cell, in our DFT code (144 atoms): 24 s on one H200.", "r²SCAN in our DFT code: both charges' relaxations, the points of both curves, and the searches for lower electronic states (143 atoms): 779 s on 32 vCPUs (Intel Xeon).", "r²SCAN relaxation of the perfect supercell, and band edges in the primitive cell, in our DFT code (144 atoms): 10 s on 32 vCPUs (AMD EPYC)."]}